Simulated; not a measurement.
{"molecule": "Sn(nBu)Cl2", "what": "The cross section and rate for the ionisation of butyldichlorotin by electrons, with its polarisability, in the gas", "formula": "C4H9Cl2Sn", "ligands": {"nBu": "butyl"}, "about": "Each species is calculated as one molecule in vacuum, in its lowest form found. Molecules are chosen to fill series, and some have never been made.", "series": ["The ions of M(nBu)Cl2, in the gas", "The ions of SnCl2X, in the gas"], "method": {"structure": "The lowest form found of the neutral, a doublet, from starts that the learned potential OrbMol-v2 proposed. It was relaxed in ωB97X-D3(BJ), in PySCF.", "cross_section": "The binary-encounter-Bethe (BEB) model of Kim and Rudd (Phys. Rev. A 50, 3954), a formula with no fitted constant, on the binding and kinetic energies of Hartree–Fock orbitals from PySCF 2.15.1. Those are in def2-TZVP. The level with the largest share (93%) of the orbital that ωB97X-D3(BJ)'s ion lacks is moved to ωB97M-V's vertical ionisation energy, as is any that lies above that, and the others keep Hartree–Fock's energies, which are often too deep. The rates depend strongly on those levels, so they're rougher than the peak. It's the total over all the ions that a collision gives, but leaves out excitation followed by autoionisation. Orbitals of like energies are listed together. Atoms beyond Ne have that basis uncontracted, and SBKJC core potentials, after Huo and Kim (Chem. Phys. Lett. 319, 576). Ionisation from those cores is left out.", "on_G₀W₀'s_levels": "The same sum, on ωB97X-D3(BJ)'s orbitals in that basis, with their binding energies from PySCF's G₀W₀ (density-fitted, by analytic continuation), and with no level moved. Each estimates a band of the photoelectron spectrum, without spin–orbit coupling, though beyond about 20 eV a real band often breaks up into satellites. Levels that DFT puts deeper than 40 eV only keep DFT's energies, and are marked so. A level's make-up is Löwdin's, in the free atoms' orbitals. Each spin has levels of its own, which only roughly stand for the ion's multiplets.", "dipole_and_polarisability": "ωB97M-V without its VV10 term, in PySCF, with all electrons in x2c-TZVPPall and diffuse functions. The polarisability is the electronic part alone, from the dipole in small static fields."}, "checks_against_measurements": ["On 13 measured peak cross sections of main-group molecules (etchants, CO2 and halides of Si, Ga, Ge and Sn), BEB on Hartree–Fock's levels is off by a mean of 1.54 Å² (20.6%), and it misses the limits that were set beforehand (20% in values, 50% in their differences, and 85% of those with the right sign). Its mean signed error is -9.8%, and its largest is 3.71 Å². Its differences between related molecules are 38% off, and 10 of the 11 that are clearly not zero have the right sign. On those 13, BEB on G₀W₀'s levels is off by 22.7%, and misses the limits too. On 7 more (alcohols, oxides of nitrogen and C2H2), which are too few to judge, the two are off by 12.5% and 20.6%, or 16.1% and 19.5% with a rough value for SiMe4.", "The rates, and the cross sections away from the peak, aren't checked.", "On 240 measured photoelectron bands up to 20 eV, of 50 small closed-shell molecules with no metal (matched in order), G₀W₀ is off by a mean of 0.24 eV (1.6%) and at most 1.0 eV, which passes the limit of 3% that was set beforehand. On 58 measured first bands of closed shells, many with heavy atoms, G₀W₀ is off by a mean of 0.15 eV (1.3%) and at most 0.5 eV, which passes the limit of 3% that was set beforehand. Radicals' aren't checked.", "On 16 measured polarisabilities (of hydrides, halides, three metallocenes and OsO4), ωB97M-V is off by a mean of 0.31 Å³ (3.6%), which passes the limit of 6% that was set beforehand, as do its trends. It had no case like this one, so this counts as unchecked."], "vertical_ionisation_energy_eV": {"ωB97M-V": 8.41, "PBE0-D3(BJ)": 8.31, "r²SCAN-D4": 8.27, "B2GP-PLYP-D3(BJ)": 8.32, "CCSD(T)": 8.37}, "Hartree–Fock_orbitals_[binding_eV,kinetic_eV,electrons]": [[9.3, 19.6, 1, "moved to the ionisation energy"], [10.8, 23.9, 1], [11.7, 25.5, 1], [12.1, 23.5, 3], [12.4, 23.2, 2], [12.8, 24.4, 3], [13.0, 31.1, 4], [13.4, 22.5, 1], [13.5, 26.4, 2], [13.7, 21.9, 1], [15.0, 28.0, 3], [15.3, 27.7, 3], [16.5, 19.3, 1], [17.1, 20.8, 1], [17.5, 23.4, 3], [17.9, 19.0, 1], [21.4, 32.7, 2], [24.1, 33.9, 2], [26.9, 35.4, 2], [28.7, 14.6, 2], [29.1, 17.1, 2], [29.6, 30.7, 2], [305.8, 435.9, 8]], "BEB_cross_section_Å²": {"10 eV": 0.215, "12 eV": 0.561, "15 eV": 2.68, "20 eV": 7.49, "30 eV": 14.1, "50 eV": 19.4, "70 eV": 20.3, "100 eV": 19.5, "200 eV": 15.1, "500 eV": 8.66, "1000 eV": 5.2}, "its_peak": {"eV": 70, "Å²": 20.3}, "BEB_rate_coefficient_for_Maxwellian_electrons_m³_per_s": {"kT = 2 eV": {"value": 4.7e-16, "with_the_methods'_highest_and_lowest_ionisation_energies": [4.7e-16, 4.9e-16]}, "kT = 3 eV": {"value": 3.9e-15, "with_the_methods'_highest_and_lowest_ionisation_energies": [3.9e-15, 4e-15]}, "kT = 5 eV": {"value": 2.6e-14, "with_the_methods'_highest_and_lowest_ionisation_energies": [2.6e-14, 2.7e-14]}, "kT = 10 eV": {"value": 1.4e-13, "with_the_methods'_highest_and_lowest_ionisation_energies": [1.4e-13, 1.4e-13]}}, "on_G₀W₀'s_levels": {"G₀W₀_levels_[binding_eV,kinetic_eV,electrons,make-up]": [[8.7, 20.9, 1, "36% Sn 5p, 23% Cl 3p"], [10.5, 25.3, 1, "43% Cl 3p, 34% C 2p"], [11.0, 25.8, 1, "55% Cl 3p, 27% C 2p"], [11.3, 23.8, 3, "98% Cl 3p"], [11.6, 23.8, 2, "83% Cl 3p"], [11.9, 25.1, 2, "53% Cl 3p, 22% C 2p"], [12.0, 27.7, 1, "37% Cl 3p, 37% C 2p"], [12.2, 28.5, 1, "42% C 2p, 36% Cl 3p"], [12.2, 31.5, 3, "57% C 2p, 29% H 1s"], [12.7, 22.1, 2, "80% Cl 3p"], [12.7, 26.2, 2, "44% C 2p, 26% Cl 3p"], [14.0, 29.4, 2, "66% C 2p, 29% H 1s"], [14.2, 28.0, 4, "63% C 2p, 26% H 1s"], [15.5, 21.2, 1, "41% C 2p, 21% Cl 3p"], [16.0, 23.5, 2, "61% C 2p, 22% H 1s"], [16.2, 24.5, 1, "68% C 2p, 26% H 1s"], [16.3, 19.3, 2, "38% C 2p, 22% Sn 5s"], [19.2, 33.1, 2, "34% H 1s, 30% C 2p"], [21.3, 34.6, 2, "41% C 2s, 30% H 1s"], [23.5, 36.2, 2, "55% C 2s, 26% H 1s"], [24.2, 14.7, 2, "90% Cl 3s"], [24.8, 21.3, 2, "58% Cl 3s, 22% C 2s"], [25.4, 27.1, 2, "44% C 2s, 26% Cl 3s"], [279.8, 435.5, 8, "99% C 1s", "DFT's"]], "BEB_cross_section_Å²": {"10 eV": 0.158, "12 eV": 0.72, "15 eV": 3.69, "20 eV": 9.22, "30 eV": 16.7, "50 eV": 22.1, "70 eV": 22.9, "100 eV": 21.8, "200 eV": 16.6, "500 eV": 9.48, "1000 eV": 5.67}, "its_peak": {"eV": 67, "Å²": 22.9}, "BEB_rate_coefficient_for_Maxwellian_electrons_m³_per_s": {"kT = 2 eV": 5.8e-16, "kT = 3 eV": 4.9e-15, "kT = 5 eV": 3.2e-14, "kT = 10 eV": 1.7e-13}, "agreement": "Its first level, at 8.69 eV, is 3% above ωB97M-V's vertical ionisation energy. Its peak is 13% above that on Hartree–Fock's levels, and its rate at kT = 3 eV is 26% above theirs."}, "in_ωB97M-V": {"dipole_moment_D": 3.55, "mean_polarisability_Å³": 18.0}, "atoms_in_ωB97X-D3(BJ)_Å": "Sn 0.000 0.000 0.000; C 2.238 -1.796 3.016; C 0.714 -1.682 2.992; C 0.189 -0.245 3.076; C 0.653 0.686 1.956; H 2.552 -2.851 3.042; H 2.697 -1.347 2.122; H 2.660 -1.297 3.905; H 0.288 -2.250 3.836; H 0.321 -2.171 2.082; H -0.912 -0.263 3.103; H 0.514 0.201 4.035; H 0.249 1.703 2.072; H 1.749 0.761 1.877; Cl -2.010 -1.151 0.336; Cl 1.490 -1.654 -0.725", "run_times": ["ωB97X-D3(BJ) relaxations of a neutral species, with its vibrations, and its single points in four functionals and with spin–orbit coupling, and its ions at that structure, its Hartree–Fock orbitals and its dipole in small fields, in PySCF (16 atoms): 1,179 s on 8 vCPUs (AMD EPYC).", "ωB97X-D3(BJ) single points of a neutral and its cation, with the neutral's Hartree–Fock orbitals and G0W0 levels, in PySCF (16 atoms): 280 s on 8 vCPUs (Intel Xeon)."]}